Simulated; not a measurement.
{"formula": "La3OsO7", "space_group": "Cmcm", "property": "band gap and magnetic moments under pressure", "method": {"name": "r²SCAN, from cells of slightly less and more volume with the shape and atoms relaxed, at 0 K", "program": "dft", "known_error": "In our tests of r²SCAN on nine mostly stiff crystals without moments, the gap's dE/d ln V was on average 1.0 eV from the measured one and its dE/dP 7 meV per GPa, though a soft crystal's error per GPa can be many times that, and those tests say nothing of a magnet's slopes."}, "notes": ["The slopes leave out spin–orbit coupling, which can change them.", "The remaining notes are on the crystal's structure and ground state.", "With spin–orbit coupling a gap in r²SCAN is usually too narrow, so it needn't be nearer the real one than the gap without.", "The magnetic orders were compared without spin–orbit coupling, which is strong on Os, and can change which is lowest.", "r²SCAN can choose the wrong magnetic order, or give one to a crystal that really has none."], "caution": "The crystal's structure or ground state is in some doubt; see the notes after the results.", "values": {"gap_slope_with_pressure_meV_per_GPa": -14.8, "gap_slope_with_log_volume_eV": 1.79, "least_direct_gap_slope_with_log_volume_eV": 1.47, "log_moment_slope_with_log_volume": 0.03, "hydrostatic_bulk_modulus_GPa": 121}, "structure": {"cell": {"a": 11.211, "b": 7.509, "c": 7.636}, "sites": [["La", "4a", 0, 0, 0], ["La", "8g", 0.2235, 0.3105, 0.25], ["Os", "4b", 0, 0.5, 0], ["O", "4c", 0, 0.4299, 0.25], ["O", "8g", 0.1303, 0.0306, 0.25], ["O", "16h", 0.1235, 0.3168, 0.538]], "relaxed_in": "r²SCAN", "starting_structure": "a calculated one from the Materials Project"}, "ground_state": {"method": "r²SCAN", "program": "dft", "energy_above_hull_meV_per_atom": 0, "band_gap_eV": 1.24, "band_gap_with_spin_orbit_eV": 0.89, "magnetic_order": "antiferromagnetic"}, "notes_on_the_results": {"notes": ["With 2% less and more volume (steps of 0.02 in ln V), and the shape and atoms relaxed, in the same magnetic order, the pressure changes by +2.49 and −2.35 GPa, which is a bulk modulus of 121 GPa. Each 1% of volume changes a by 0.10%, b by 0.59% and c by 0.32%.", "The r²SCAN gap changes by −36 meV when squeezed and by +36 meV when stretched, so dE/d ln V is 1.79 eV and dE/dP is −14.8 meV per GPa.", "The least direct gap changes by −28 meV when squeezed and by +30 meV when stretched, so its dE/d ln V is 1.47 eV and its dE/dP is −12.2 meV per GPa.", "The integral of the spin density's size, which is 0.25 μB per atom, changes by −0.09% when squeezed and by +0.05% when stretched, so d ln m/d ln V is 0.03.", "The remaining notes are on the crystal's structure and ground state.", "The ground state's band edges weren't searched for again with spin–orbit coupling, so its gap with that may be too wide.", "Without a U, the gap in r²SCAN of a compound with moments on an open d shell can be several times too narrow."]}, "run_times": {"this_property": ["r²SCAN relaxation in a fixed cell, 7 runs (44 atoms, 75 k-points, spin-polarised): from 65 s (3 steps) to 1.8 min (5 steps) on 16 vCPUs, summing to 9.7 min.", "r²SCAN single point with band energies, 3 runs (44 atoms, 75 k-points, bands at 40 k-points, spin-polarised): 80 s to 1.7 min each on 16 vCPUs (AMD EPYC), summing to 4.5 min.", "Together these used 3.8 vCPU-hours."]}}